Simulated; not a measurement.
{"series": "Ions by the loss of O from IrOClₙ, in the gas", "what_changes": "the number of Cl ligands, n", "about": "These values are gathered from the members' own records, and the series may have further members that aren't given here. A pair of members is compared in the methods that have both. The methods disagree on it if two put it in opposite orders, each by more than any stated margin, and it's otherwise too close to tell if one is within that margin. Signs are counted likewise. A percentage is null where the mean size is within the margin. Agreement between methods doesn't show that they're right.", "quantities": [{"quantity": "the threshold at 0 K of dissociative attachment, with the electron on what is lost, in eV", "methods_and_checks": ["A threshold is the least energy that an electron has to bring for the parts at rest, with no barrier or resonance calculated, and a negative one means that the step gives out energy. Single points in PySCF, in a triple-zeta basis with diffuse functions (quadruple zeta for CCSD(T)), on ωB97X-D3(BJ) structures, with a shared spin–orbit shift and, unless the value is vertical, zero-point energy. A member may never have been made. Each ion has the lowest form that any start reached. Other isomers weren't searched for, and may lie lower. Thresholds of attachment aren't checked against measurements."], "members": [{"member": "e⁻ + IrO → Ir + O⁻", "note": "The methods disagree on the spin of IrO: the doublet is lower in r²SCAN-D4, by up to 0.04 eV. The relaxed IrO is taken as the quartet in every method. The spin–orbit shift, which is only rough for a transition metal's ions, is 0.13 eV for this value.", "ωB97M-V": 3.07, "PBE0-D3(BJ)": 3.2, "r²SCAN-D4": 3.45, "B2GP-PLYP-D3(BJ)": 3.42, "CCSD(T)": 3.24}, {"member": "e⁻ + IrOCl → IrCl + O⁻", "note": "ωB97M-V is 0.64 eV from CCSD(T) for this value, so the main value is unsure. CCSD(T) is unsure, since its triples move it by 0.64 eV for this value. Its own record has more doubts.", "ωB97M-V": 3.46, "PBE0-D3(BJ)": 3.7, "r²SCAN-D4": 4.05, "B2GP-PLYP-D3(BJ)": 4.22, "CCSD(T)": 4.11}, {"member": "e⁻ + IrOCl2 → IrCl2 + O⁻", "note": "ωB97M-V is 0.38 eV from CCSD(T) for this value, so the main value is unsure.", "ωB97M-V": 2.52, "PBE0-D3(BJ)": 2.86, "r²SCAN-D4": 3.16, "B2GP-PLYP-D3(BJ)": 3.21, "CCSD(T)": 2.91}, {"member": "e⁻ + IrOCl3 → IrCl3 + O⁻", "note": "ωB97M-V is 0.38 eV from CCSD(T) for this value, so the main value is unsure.", "ωB97M-V": 2.19, "PBE0-D3(BJ)": 2.39, "r²SCAN-D4": 2.68, "B2GP-PLYP-D3(BJ)": 2.87, "CCSD(T)": 2.57}, {"member": "e⁻ + IrOCl4 → IrCl4 + O⁻", "ωB97M-V": 1.4, "PBE0-D3(BJ)": 1.56, "r²SCAN-D4": 1.82, "B2GP-PLYP-D3(BJ)": 1.9, "CCSD(T)": 1.73}], "agreement": {"margin": 0.05, "all methods": {"on_each_member's_sign": {"agree": 5, "disagree": 0}, "on_each_pair's_order": {"agree": 10, "disagree": 0}}, "PBE0-D3(BJ) against ωB97M-V": {"on_each_member's_sign": {"agree": 5, "disagree": 0}, "on_each_pair's_order": {"agree": 10, "disagree": 0}, "mean_difference": 0.214, "mean_absolute_difference_as_percent_of_the_mean_size": 8.5, "mean_absolute_difference_in_changes_between_members_as_percent_of_their_mean_size": 10.0}, "r²SCAN-D4 against ωB97M-V": {"on_each_member's_sign": {"agree": 5, "disagree": 0}, "on_each_pair's_order": {"agree": 10, "disagree": 0}, "mean_difference": 0.504, "mean_absolute_difference_as_percent_of_the_mean_size": 19.9, "mean_absolute_difference_in_changes_between_members_as_percent_of_their_mean_size": 13.8}, "B2GP-PLYP-D3(BJ) against ωB97M-V": {"on_each_member's_sign": {"agree": 5, "disagree": 0}, "on_each_pair's_order": {"agree": 10, "disagree": 0}, "mean_difference": 0.596, "mean_absolute_difference_as_percent_of_the_mean_size": 23.6, "mean_absolute_difference_in_changes_between_members_as_percent_of_their_mean_size": 20.2}, "CCSD(T) against ωB97M-V": {"on_each_member's_sign": {"agree": 5, "disagree": 0}, "on_each_pair's_order": {"agree": 10, "disagree": 0}, "mean_difference": 0.384, "mean_absolute_difference_as_percent_of_the_mean_size": 15.2, "mean_absolute_difference_in_changes_between_members_as_percent_of_their_mean_size": 20.4}}}, {"quantity": "the threshold at 0 K of dissociative ionisation, in eV", "methods_and_checks": ["A threshold is the least energy that an electron has to bring for the parts at rest, with no barrier or resonance calculated, and a negative one means that the step gives out energy. Single points in PySCF, in a triple-zeta basis with diffuse functions (quadruple zeta for CCSD(T)), on ωB97X-D3(BJ) structures, with a shared spin–orbit shift and, unless the value is vertical, zero-point energy. A member may never have been made. Each ion has the lowest form that any start reached. Other isomers weren't searched for, and may lie lower. The check that follows covers only the members that are marked as within it. On 16 measured thresholds of dissociative ionisation (of halomethanes, three hydrides and three carbonyls), ωB97M-V is off by a mean of 0.25 eV (2.1%), which passes the limit of 3% that was set beforehand, as do its trends."], "members": [{"member": "e⁻ + IrO → Ir⁺ + O + 2 e⁻", "note": "The methods disagree on the spin of IrO: the doublet is lower in r²SCAN-D4, by up to 0.04 eV. The relaxed IrO is taken as the quartet in every method. The methods disagree on the spin of Ir⁺: the triplet is lower in ωB97M-V, by up to 0.13 eV. The relaxed Ir⁺ is taken as the quintet in every method. Its own record has more doubts.", "ωB97M-V": 13.4, "PBE0-D3(BJ)": 13.43, "r²SCAN-D4": 13.78, "B2GP-PLYP-D3(BJ)": 13.61, "CCSD(T)": 13.3}, {"member": "e⁻ + IrOCl → IrCl⁺ + O + 2 e⁻", "note": "ωB97M-V is 0.57 eV from CCSD(T) for this value, so the main value is unsure. CCSD(T) is unsure, since its triples move it by 0.87 eV for this value. Its own record has more doubts.", "ωB97M-V": 13.95, "PBE0-D3(BJ)": 14.03, "r²SCAN-D4": 14.59, "B2GP-PLYP-D3(BJ)": 14.69, "CCSD(T)": 14.53}, {"member": "e⁻ + IrOCl2 → IrCl2⁺ + O + 2 e⁻", "note": "CCSD(T) is unsure, since its triples move it by 0.69 eV for this value.", "ωB97M-V": 14.07, "PBE0-D3(BJ)": 14.0, "r²SCAN-D4": 14.37, "B2GP-PLYP-D3(BJ)": 14.47, "CCSD(T)": 14.28}, {"member": "e⁻ + IrOCl3 → IrCl3⁺ + O + 2 e⁻", "note": "The quartet of IrCl3⁺ lies too close to its doublet to be sure of its spin.", "ωB97M-V": 13.24, "PBE0-D3(BJ)": 13.14, "r²SCAN-D4": 13.36, "B2GP-PLYP-D3(BJ)": 13.5, "CCSD(T)": 13.39}, {"member": "e⁻ + IrOCl4 → IrCl4⁺ + O + 2 e⁻", "ωB97M-V": 12.29, "PBE0-D3(BJ)": 12.26, "r²SCAN-D4": 12.54, "B2GP-PLYP-D3(BJ)": 12.41, "CCSD(T)": 12.49}], "agreement": {"margin": 0.05, "all methods": {"on_each_member's_sign": {"agree": 5, "disagree": 0}, "on_each_pair's_order": {"agree": 8, "disagree": 2}}, "PBE0-D3(BJ) against ωB97M-V": {"on_each_member's_sign": {"agree": 5, "disagree": 0}, "on_each_pair's_order": {"agree": 9, "disagree": 0, "too_close_to_tell": 1}, "mean_difference": -0.018, "mean_absolute_difference_as_percent_of_the_mean_size": 0.5, "mean_absolute_difference_in_changes_between_members_as_percent_of_their_mean_size": 10.8}, "r²SCAN-D4 against ωB97M-V": {"on_each_member's_sign": {"agree": 5, "disagree": 0}, "on_each_pair's_order": {"agree": 9, "disagree": 1}, "mean_difference": 0.338, "mean_absolute_difference_as_percent_of_the_mean_size": 2.5, "mean_absolute_difference_in_changes_between_members_as_percent_of_their_mean_size": 27.4}, "B2GP-PLYP-D3(BJ) against ωB97M-V": {"on_each_member's_sign": {"agree": 5, "disagree": 0}, "on_each_pair's_order": {"agree": 9, "disagree": 1}, "mean_difference": 0.346, "mean_absolute_difference_as_percent_of_the_mean_size": 2.6, "mean_absolute_difference_in_changes_between_members_as_percent_of_their_mean_size": 33.5}, "CCSD(T) against ωB97M-V": {"on_each_member's_sign": {"agree": 5, "disagree": 0}, "on_each_pair's_order": {"agree": 8, "disagree": 2}, "mean_difference": 0.208, "mean_absolute_difference_as_percent_of_the_mean_size": 1.9, "mean_absolute_difference_in_changes_between_members_as_percent_of_their_mean_size": 33.3}}}, {"quantity": "the threshold at 0 K of dissociative attachment, with the electron on what remains, in eV", "methods_and_checks": ["A threshold is the least energy that an electron has to bring for the parts at rest, with no barrier or resonance calculated, and a negative one means that the step gives out energy. Single points in PySCF, in a triple-zeta basis with diffuse functions (quadruple zeta for CCSD(T)), on ωB97X-D3(BJ) structures, with a shared spin–orbit shift and, unless the value is vertical, zero-point energy. A member may never have been made. Each ion has the lowest form that any start reached. Other isomers weren't searched for, and may lie lower. Thresholds of attachment aren't checked against measurements."], "members": [{"member": "e⁻ + IrO → Ir⁻ + O", "note": "The methods disagree on the spin of IrO: the doublet is lower in r²SCAN-D4, by up to 0.04 eV. The relaxed IrO is taken as the quartet in every method.", "ωB97M-V": 3.15, "PBE0-D3(BJ)": 3.16, "r²SCAN-D4": 3.35, "B2GP-PLYP-D3(BJ)": 3.3, "CCSD(T)": 2.97}, {"member": "e⁻ + IrOCl → IrCl⁻ + O", "note": "CCSD(T) is unsure, since its triples move it by 0.79 eV for this value. In the reference determinant of CCSD(T), IrOCl is a mixture of spins (⟨S²⟩ is 0.26, against 0.00 for a pure singlet), which makes CCSD(T) less sure. Its own record has more doubts.", "ωB97M-V": 3.18, "PBE0-D3(BJ)": 3.23, "r²SCAN-D4": 3.6, "B2GP-PLYP-D3(BJ)": 3.72, "CCSD(T)": 3.51}, {"member": "e⁻ + IrOCl2 → IrCl2⁻ + O", "note": "CCSD(T) is unsure, since its triples move it by 0.71 eV for this value.", "ωB97M-V": 0.95, "PBE0-D3(BJ)": 1.29, "r²SCAN-D4": 1.77, "B2GP-PLYP-D3(BJ)": 1.52, "CCSD(T)": 1.23}, {"member": "e⁻ + IrOCl3 → IrCl3⁻ + O", "note": "ωB97M-V is 0.41 eV from CCSD(T) for this value, so the main value is unsure. CCSD(T) is unsure, since its triples move it by 0.87 eV for this value. Its own record has more doubts.", "ωB97M-V": 0.1, "PBE0-D3(BJ)": 0.49, "r²SCAN-D4": 1.07, "B2GP-PLYP-D3(BJ)": 0.88, "CCSD(T)": 0.51}, {"member": "e⁻ + IrOCl4 → IrCl4⁻ + O", "note": "ωB97M-V is 0.43 eV from CCSD(T) for this value, so the main value is unsure. CCSD(T) is unsure, since its triples move it by 0.86 eV for this value.", "ωB97M-V": -1.96, "PBE0-D3(BJ)": -1.49, "r²SCAN-D4": -0.84, "B2GP-PLYP-D3(BJ)": -1.21, "CCSD(T)": -1.52}], "agreement": {"margin": 0.05, "all methods": {"on_each_member's_sign": {"agree": 5, "disagree": 0}, "on_each_pair's_order": {"agree": 9, "disagree": 0, "too_close_to_tell": 1}}, "PBE0-D3(BJ) against ωB97M-V": {"on_each_member's_sign": {"agree": 5, "disagree": 0}, "on_each_pair's_order": {"agree": 9, "disagree": 0, "too_close_to_tell": 1}, "mean_difference": 0.252, "mean_absolute_difference_as_percent_of_the_mean_size": 13.5, "mean_absolute_difference_in_changes_between_members_as_percent_of_their_mean_size": 9.5}, "r²SCAN-D4 against ωB97M-V": {"on_each_member's_sign": {"agree": 5, "disagree": 0}, "on_each_pair's_order": {"agree": 9, "disagree": 0, "too_close_to_tell": 1}, "mean_difference": 0.706, "mean_absolute_difference_as_percent_of_the_mean_size": 37.8, "mean_absolute_difference_in_changes_between_members_as_percent_of_their_mean_size": 17.9}, "B2GP-PLYP-D3(BJ) against ωB97M-V": {"on_each_member's_sign": {"agree": 5, "disagree": 0}, "on_each_pair's_order": {"agree": 9, "disagree": 0, "too_close_to_tell": 1}, "mean_difference": 0.558, "mean_absolute_difference_as_percent_of_the_mean_size": 29.9, "mean_absolute_difference_in_changes_between_members_as_percent_of_their_mean_size": 11.0}, "CCSD(T) against ωB97M-V": {"on_each_member's_sign": {"agree": 5, "disagree": 0}, "on_each_pair's_order": {"agree": 9, "disagree": 0, "too_close_to_tell": 1}, "mean_difference": 0.256, "mean_absolute_difference_as_percent_of_the_mean_size": 17.6, "mean_absolute_difference_in_changes_between_members_as_percent_of_their_mean_size": 10.3}}}]}